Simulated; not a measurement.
{"title": "On fluorinated monoclinic ZrO₂(-111), with 18.0 F per nm², Hacac hands one acac to one Zr atom, and leaves with one of the surface's halogen atoms", "sort": "barrier of a ligand exchange", "process": "A model of a step in thermal atomic layer etching. Materials and reagents are varied systematically, so this pair needn't be a known or workable etch.", "equation": "F* + Hacac → acac* + HF", "notation": "A star marks what is bound to the surface. Each gas is the one written molecule, though some would condense or form dimers, as those of Al and Ga do strongly. acac is acetylacetonate.", "surface": "fluorinated monoclinic ZrO₂(-111), with 18.0 F per nm². The reacting atom is one of the top Zr atoms, chosen for its bonds to F. It starts with 5 F and 3 O as neighbours, of which 1 F is terminal. Only paths that hand the ligand to that atom were searched.", "series": [{"series": "On fluorides and fluorinated surfaces, Hacac hands one acac to a metal atom, and leaves with one of the surface's halogen atoms", "what_changes": "the surface", "here": "fluorinated monoclinic ZrO₂(-111), with 18.0 F per nm²"}, {"series": "On fluorinated monoclinic ZrO₂(-111), with 18.0 F per nm², a reagent hands one acac to one Zr atom, and leaves with one of the surface's halogen atoms", "what_changes": "the reagent", "here": "Hacac"}, {"series": "On fluorinated monoclinic ZrO₂(-111), with 18.0 F per nm², HL hands one L to one Zr atom, and leaves with one of the surface's halogen atoms", "what_changes": "the ligand L", "here": "acac"}], "method": {"slab": "The slab was cut from the bulk crystal, with 3 trilayers, of which the lowest is held. Some of the top layer's O were each exchanged for two F, at places that were sought with the learned potential PET-MAD and ranked in r²SCAN+rVV10. That layer is an oxyfluoride, with about a quarter of the F below the surface. Its back has the same ending, which is held too. For this record DFT relaxed all but the 48 held atoms of the slab's 132 (Zr₃₆O₄₈F₄₈), in a periodic cell of 11.97 by 12.18 Å at 114° (1.33 nm²) that is 27.5 Å high.", "dft": "Plane-wave PAW DFT, with a cutoff of 570 eV (around which the plane waves fade out), the Γ point alone, Gaussian smearing of 0.02 eV and a dipole correction. Each gas is one molecule in a box, at the same cutoff. Structures were converged on r²SCAN+rVV10's own forces, to 0.03 eV/Å unless a doubt says otherwise, by our optimiser, in which a learned potential only chooses the next point. Each energy is then a single point with a search for lower electronic states, magnetic ones included. The values in HSE06-D3(BJ), rev-vdW-DF2, RPBE and ωB97M-V are such single points on r²SCAN+rVV10's structures, and not those methods' own minima or saddles. RPBE has no dispersion term, so can put a state that dispersion binds, as it does a large adsorbed molecule, far too high.", "search": "Paths were searched with the potential PET-MAD (PET-MAD-S 1.6, learned from r²SCAN without spin), with D3(BJ) added. From 30 choices of reacting atoms it relaxed 336 poses with the bonds half made, tried to climb from 66 of them to saddles, and drove the bonds from 30 other starts, and found 11 paths, repeats included. The choices were of these sorts: H goes to a terminal F of the same Zr atom; H goes to a terminal F that isn't bonded to that Zr atom; H goes to a bridging F of the same Zr atom; H goes to a bridging F that isn't bonded to that Zr atom. 2 of the lowest paths were then tried in the DFT run that was kept. The record gives one that runs downhill from the gas if there is one, and otherwise the lowest, preferring those without side reactions. Each saddle has a negative curvature in DFT, and was followed down on both sides. A lower path, or another reaction altogether, may exist. Any barrier between the gas and the path's start wasn't searched for in DFT. Where a path's products lie above its saddle, it was ranked mostly by their energy in the potential. The potential also searched for deeper bound states, from about 30 starts in which the ligand had already passed. In r²SCAN+rVV10, none had a rise to the products over 0.1 eV above the path's largest.", "zero_point_terms": "They are harmonic, from the vibrations of 18 atoms at and around the reacting bonds, with all the others held.", "warnings": "The optimiser's points go through the program's interface for dynamics, which can warn of a trajectory's energy whenever the search jumps to an unrelated structure. A real change of electronic state at a given structure shows against its single point, and is then listed as a doubt."}, "known_errors": ["This sort missed our check against the temperatures at which chlorosilanes begin to exchange Cl for F on fluoride powders, which tests only an order. Over 14 cases, the path's highest point over the free reagent in r²SCAN+rVV10 put 16 of 22 like pairs (73%) in the measured order, where the mark was 75% and chance gives 50%. No other reagent or sort of surface was tested. Si(CH₃)₄, which doesn't react, lay above SiCl₄ on 5 of the 5 fluorides that have both values, where the mark was 5 of 6. No single step's measured barrier was found.", "A search with twice the effort and another seed led DFT to a highest saddle or a product over 0.1 eV lower in 8 of 28 repeated cases (by up to 1.19 eV), and to another sort of outcome in 3. On bare oxides alone, it found a lower one in 4 of 7. A finer k-mesh changed 14 cases' energies by 0.003 eV on average (0.4% of their mean size), and by at most 0.01.", "Molecules and crystals passed our check of the changes between like cases, against measured or tabulated enthalpies, which include the vibrations that these energies lack. r²SCAN+rVV10's mean errors, with their shares of the enthalpies' mean size, were 0.17 eV (5%) for 19 sublimations of halides, 0.10 eV (9%) for 13 gaseous dimers and adducts, 0.31 eV (33%) for 9 gas reactions that each exchange two to four F for Cl (half of it from InF₃ alone) and 0.33 eV (35%) for 4 reactions that form gaseous acetylacetonates. In the first two groups its values mostly lie above the enthalpies. On r²SCAN+rVV10's structures the four shares were 4, 8, 50 and 52% in HSE06-D3(BJ); 11, 10, 39 and 46% in rev-vdW-DF2; 43, 42, 41 and 53% in RPBE; 4, 5, 35 and 24% in ωB97M-V.", "Energies are electronic ones, extrapolated to no smearing, with no zero-point, thermal or entropy terms and no spin–orbit coupling. They hold for this slab and coverage, and the slab's size wasn't varied for this case."], "doubts": ["Some of these results are doubtful; see the notes after them."], "reacting_bonds": {"site_and_mechanism": "H goes to a terminal F that isn't bonded to that Zr atom", "bonds_to_form": ["O134–Zr112", "H133–F128"], "bonds_to_break": ["H133–O140"]}, "outcome": "One saddle was found on the path. The step's largest rise is from the adsorbed complex to the products apart.", "values": [{"quantity": "barrier", "definition": "The energy of the saddle less that of the adsorbed complex. The path itself starts 0.39 eV above the latter, and no barrier between those two was calculated.", "eV": {"r²SCAN+rVV10": 1.02, "HSE06-D3(BJ)": 1.07, "rev-vdW-DF2": 1.1, "RPBE": 1.62, "ωB97M-V": 0.98}, "agreement": "The slab's 4 methods with dispersion span 0.12 eV, or 12% of r²SCAN+rVV10's value.", "zero_point_term_to_add_eV": {"r²SCAN+rVV10": -0.06}}, {"quantity": "saddle's energy from the gas", "definition": "The energy of the saddle less that of the reactants apart. It's negative where the saddle lies below the gas's level.", "eV": {"r²SCAN+rVV10": -0.29, "HSE06-D3(BJ)": -0.32, "rev-vdW-DF2": 0.02, "RPBE": 1.66, "ωB97M-V": -0.41}, "agreement": "The slab's 4 methods with dispersion lie on both sides of zero, and span 0.43 eV, or 148% of r²SCAN+rVV10's value. RPBE, without dispersion, has the opposite sign to r²SCAN+rVV10.", "zero_point_term_to_add_eV": {"r²SCAN+rVV10": 0.03}}, {"quantity": "reverse barrier, with further reactions", "definition": "The energy of the saddle less that of the path's end. It isn't that of the equation as written, since other bonds have changed too (in the path's end, F125–H133 formed).", "eV": {"r²SCAN+rVV10": 0.68, "HSE06-D3(BJ)": 0.67, "rev-vdW-DF2": 0.68, "RPBE": 0.59, "ωB97M-V": 0.62}, "agreement": "The slab's 4 methods with dispersion span 0.06 eV, or 9% of r²SCAN+rVV10's value.", "zero_point_term_to_add_eV": {"r²SCAN+rVV10": 0.02}}, {"quantity": "largest rise", "definition": "Each method's own largest rise from one state to a later one, between the reactants and the products, among the states that it calculated. In r²SCAN+rVV10 it's from the adsorbed complex to the products apart.", "eV": {"r²SCAN+rVV10": 1.14, "HSE06-D3(BJ)": 1.07, "rev-vdW-DF2": 1.1, "RPBE": 1.66, "ωB97M-V": 1.02}, "agreement": "The slab's 4 methods with dispersion span 0.12 eV, or 11% of r²SCAN+rVV10's value.", "zero_point_term_to_add_eV": {"r²SCAN+rVV10": -0.13}}, {"quantity": "adsorption energy", "definition": "The energy of the adsorbed complex less that of the reactants apart. It's negative where the gas binds, before it reacts. Only places near the reacting sites were searched.", "eV": {"r²SCAN+rVV10": -1.31, "HSE06-D3(BJ)": -1.39, "rev-vdW-DF2": -1.09, "RPBE": 0.04, "ωB97M-V": -1.38}, "agreement": "The slab's 4 methods with dispersion agree on the sign, and span 0.30 eV, or 23% of r²SCAN+rVV10's value. RPBE, without dispersion, has the opposite sign to r²SCAN+rVV10.", "zero_point_term_to_add_eV": {"r²SCAN+rVV10": 0.09}}, {"quantity": "reaction energy", "definition": "The energy of the products apart less that of the reactants apart. It's negative where the step releases energy. The surface after was relaxed from this path's end, and may not be in its lowest form.", "eV": {"r²SCAN+rVV10": -0.17, "HSE06-D3(BJ)": -0.34, "rev-vdW-DF2": -0.04, "RPBE": 1.28, "ωB97M-V": -0.37}, "agreement": "The slab's 4 methods with dispersion agree on the sign, and span 0.33 eV, or 194% of r²SCAN+rVV10's value. RPBE, without dispersion, has the opposite sign to r²SCAN+rVV10.", "zero_point_term_to_add_eV": {"r²SCAN+rVV10": -0.04}}, {"quantity": "reaction energy before anything leaves, with further reactions", "definition": "The energy of the path's end less that of the reactants apart. It isn't that of the equation as written, since other bonds have changed too (in the path's end, F125–H133 formed).", "eV": {"r²SCAN+rVV10": -0.97, "HSE06-D3(BJ)": -0.99, "rev-vdW-DF2": -0.66, "RPBE": 1.07, "ωB97M-V": -1.03}, "agreement": "The slab's 4 methods with dispersion agree on the sign, and span 0.37 eV, or 38% of r²SCAN+rVV10's value. RPBE, without dispersion, has the opposite sign to r²SCAN+rVV10.", "zero_point_term_to_add_eV": {"r²SCAN+rVV10": 0.01}}, {"quantity": "desorption energy of what leaves, with further reactions", "definition": "The energy of the products apart less that of the path's end. It includes the surface's relaxation afterwards, and no barrier to it was searched for. It isn't that of the equation as written, since other bonds have changed too (in the path's end, F125–H133 formed).", "eV": {"r²SCAN+rVV10": 0.8, "HSE06-D3(BJ)": 0.65, "rev-vdW-DF2": 0.62, "RPBE": 0.21, "ωB97M-V": 0.66}, "agreement": "The slab's 4 methods with dispersion agree on the sign, and span 0.18 eV, or 23% of r²SCAN+rVV10's value. RPBE, without dispersion, has the same sign as r²SCAN+rVV10.", "zero_point_term_to_add_eV": {"r²SCAN+rVV10": -0.05}}, {"quantity": "reaction energy once the surface has settled", "definition": "The same equation's energy, with the surface after in the lowest form that a separate search found for the ligand on that atom. It was relaxed by DFT, at a cutoff of 570 eV throughout, and no path to it was calculated. This record's doubts don't cover that form.", "eV": {"r²SCAN+rVV10": -0.45, "rev-vdW-DF2": -0.32, "RPBE": 0.77, "HSE06-D3(BJ)": -0.55, "ωB97M-V": -0.61}, "agreement": "The slab's 4 methods with dispersion agree on the sign, and span 0.29 eV, or 64% of r²SCAN+rVV10's value. RPBE, without dispersion, has the opposite sign to r²SCAN+rVV10."}], "rate_constants": {"about": "log₁₀ of rates in s⁻¹ over one saddle at one site, by harmonic transition-state theory. Each takes its method's energies, and r²SCAN+rVV10's quantum vibrations of the atoms that the zero-point terms cover, with those under 50 cm⁻¹ raised to that. The spread is that of the methods with dispersion. It isn't the whole error, since tunnelling, other paths, anharmonic motion and the other atoms' entropy are left out. None is given where a barrier is too low for the theory, or from a molecule that the method binds by under 3kT. They haven't been checked against measurements, and aren't rates of growth or etching.", "tables": [{"of": "From the gas over the saddle. It's for a free site and an ideal gas at 1 Torr, and holds while adsorbed molecules mostly desorb again. None is given where they would mostly fill the site. The products lie above this saddle, so the whole step can be far slower.", "rates": [{"celsius": 150, "log10_per_second": {"r²SCAN+rVV10": null, "HSE06-D3(BJ)": null, "rev-vdW-DF2": -2.4, "RPBE": -22.0, "ωB97M-V": null}}, {"celsius": 250, "log10_per_second": {"r²SCAN+rVV10": 0.8, "HSE06-D3(BJ)": 1.1, "rev-vdW-DF2": -2.1, "RPBE": -18.0, "ωB97M-V": 1.9}, "spread_in_decades": 4.0}, {"celsius": 350, "log10_per_second": {"r²SCAN+rVV10": 0.5, "HSE06-D3(BJ)": 0.8, "rev-vdW-DF2": -1.9, "RPBE": -15.2, "ωB97M-V": 1.5}, "spread_in_decades": 3.4}]}, {"of": "From the adsorbed complex over the saddle. The molecule can desorb instead, so this doesn't rank gases by how readily they react. The products lie above this saddle, so the whole step can be far slower.", "rates": [{"celsius": 150, "log10_per_second": {"r²SCAN+rVV10": 0.4, "HSE06-D3(BJ)": -0.1, "rev-vdW-DF2": -0.5, "RPBE": null, "ωB97M-V": 1.0}, "spread_in_decades": 1.5}, {"celsius": 250, "log10_per_second": {"r²SCAN+rVV10": 2.7, "HSE06-D3(BJ)": 2.2, "rev-vdW-DF2": 1.9, "RPBE": null, "ωB97M-V": 3.1}, "spread_in_decades": 1.2}, {"celsius": 350, "log10_per_second": {"r²SCAN+rVV10": 4.2, "HSE06-D3(BJ)": 3.8, "rev-vdW-DF2": 3.6, "RPBE": null, "ωB97M-V": 4.6}, "spread_in_decades": 1.0}]}]}, "states": {"about": "All of these are r²SCAN+rVV10's, unless a key names another method. An atom's number is its place in the cell, and a bonded neighbour is any atom within about 1.3 times the sum of the covalent radii, which at a saddle can be a mere contact. Energies count from the surface before the step, with any arriving gas far away. An imaginary wavenumber is from DFT's curvature along a direction that the optimiser's model gave, so its size is a lower limit. Stiff vibrations are the harmonic ones above 1300 cm⁻¹, of the atoms around the reacting bonds alone. A slab's gap and edges are those of the whole thin slab at its k-points, surface states and underside included, so they aren't the material's own. Where a molecule has no bound empty level, its LUMO is a state of its box. The dipole is the whole cell's, and is positive where its positive end is on top. A bond is called parted once it's over a fifth longer than at first, so its atoms can still be bonded neighbours.", "in_order": [{"state": "the surface before the step", "is": "a minimum", "bonded_neighbours_Å": {"Zr112": "F131 1.89, F102 2.20, F118 2.23, F121 2.33, F117 2.41, O109 2.03, O88 2.17, O86 2.19", "F128": "Zr107 1.89"}, "bader_charges_e": {"Zr112": 2.78, "F128": -0.66}, "gap_eV": {"r²SCAN+rVV10": 4.72, "HSE06-D3(BJ)": 5.87}, "band_edges_from_the_vacuum_eV": {"r²SCAN+rVV10": {"highest_filled": -9.63, "lowest_empty": -4.91}, "HSE06-D3(BJ)": {"highest_filled": -10.51, "lowest_empty": -4.64}}, "dipole_e_Å": 0.02}, {"state": "the arriving gas", "is": "a molecule of C₅H₈O₂", "lengths_Å": {"H133–O140": 1.03}, "bonded_neighbours_Å": {"H133": "O140 1.03", "O134": "C135 1.25", "O140": "H133 1.03, C138 1.31"}, "bader_charges_e": {"H133": 0.64, "O134": -1.2, "O140": -1.2}, "homo_lumo_gap_eV": {"r²SCAN+rVV10": 4.08, "HSE06-D3(BJ)": 4.96}}, {"state": "the adsorbed complex", "is": "a minimum off the path, the lowest that was found with the gas whole, which may lie at another site", "energy_eV": -1.31, "lengths_Å": {"H133–O140": 0.98, "O134–Zr105": 2.2, "C135–Zr105": 3.3}, "bonded_neighbours_Å": {"Zr105": "O110 1.96, O84 2.10, O134 2.20, O92 2.29, F117 2.08, F126 2.10, F96 2.14, F102 2.48", "H133": "O140 0.98", "O134": "C135 1.29, Zr105 2.20", "C135": "O134 1.29, C137 1.41, C136 1.49", "O140": "H133 0.98, C138 1.31"}, "bader_charges_e": {"Zr105": 2.76, "H133": 0.63, "O134": -1.26, "C135": 0.81, "O140": -1.15, "sum over the atoms from the gas": 0.16}, "gap_eV": {"r²SCAN+rVV10": 3.39, "HSE06-D3(BJ)": 4.18}, "dipole_e_Å": 1.0, "other_bonds_since_the_reactants": "Zr105–O134 formed, and Zr106–F124 and Zr107–F125 parted"}, {"state": "the path's start", "is": "a minimum", "energy_eV": -0.92, "lengths_Å": {"O134–Zr112": 3.26, "H133–F128": 1.39, "H133–O140": 1.03}, "other_bonds_since_the_reactants": "Zr97–F123, Zr103–O134, Zr103–O140 and Zr105–F127 formed, and F100–Zr103, Zr107–F125, Zr108–F126 and Zr113–F123 parted"}, {"state": "the saddle", "is": "a saddle", "energy_eV": -0.29, "lengths_Å": {"O134–Zr112": 2.42, "H133–F128": 0.93, "H133–O140": 2.22}, "angles_deg": {"O140–H133–F128": 104}, "imaginary_wavenumber_per_cm": 412, "bonded_neighbours_Å": {"Zr112": "F131 1.90, F118 2.16, F121 2.20, F102 2.24, F117 2.42, O109 2.11, O86 2.24, O134 2.42, O88 2.44", "F128": "H133 0.93, Zr107 2.31", "H133": "F128 0.93", "O134": "C135 1.31, Zr103 2.25, Zr112 2.42", "O140": "C138 1.29, Zr103 2.15"}, "bader_charges_e": {"Zr112": 2.81, "F128": -0.73, "H133": 0.76, "O134": -1.26, "O140": -1.25}, "gap_eV": {"r²SCAN+rVV10": 3.55, "HSE06-D3(BJ)": 4.36}, "dipole_e_Å": 1.04, "other_bonds_since_the_reactants": "Zr97–F123, Zr103–O134 and Zr103–O140 formed, and F100–Zr103, Zr107–F125, Zr107–F128 and Zr108–F126 parted"}, {"state": "the path's end", "is": "a minimum", "energy_eV": -0.97, "lengths_Å": {"O134–Zr112": 2.38, "H133–F128": 1.15, "H133–O140": 3.85}, "bonded_neighbours_Å": {"Zr112": "F131 1.90, F121 2.12, F118 2.17, F102 2.25, F117 2.43, O109 2.13, O86 2.25, O134 2.38, O88 2.48", "F128": "H133 1.15, Zr107 2.13", "H133": "F125 1.13, F128 1.15", "O134": "C135 1.31, Zr103 2.22, Zr112 2.38", "O140": "C138 1.28, Zr103 2.12"}, "bader_charges_e": {"Zr112": 2.8, "F128": -0.74, "H133": 0.74, "O134": -1.26, "O140": -1.25}, "gap_eV": {"r²SCAN+rVV10": 3.45, "HSE06-D3(BJ)": 4.26}, "dipole_e_Å": 0.94, "other_bonds_since_the_reactants": "Zr97–F123, Zr103–O134, Zr103–O140 and F125–H133 formed, and F100–Zr103, Zr107–F125 and Zr108–F126 parted"}, {"state": "the surface after the step", "is": "a minimum", "lengths_Å": {"O134–Zr112": 2.3}, "bonded_neighbours_Å": {"Zr112": "F131 1.91, F118 2.22, F102 2.23, F121 2.25, F117 2.50, O109 2.14, O86 2.20, O134 2.30, O88 2.35", "O134": "C135 1.31, Zr103 2.24, Zr112 2.30", "O140": "C138 1.30, Zr107 2.30, Zr103 2.41"}, "bader_charges_e": {"Zr112": 2.79, "O134": -1.27, "O140": -1.27}, "gap_eV": {"r²SCAN+rVV10": 3.57, "HSE06-D3(BJ)": 4.4}, "band_edges_from_the_vacuum_eV": {"r²SCAN+rVV10": {"highest_filled": -7.61, "lowest_empty": -4.04}, "HSE06-D3(BJ)": {"highest_filled": -8.14, "lowest_empty": -3.74}}, "dipole_e_Å": 0.91, "other_bonds_since_the_reactants": "Zr103–O134, Zr103–O140 and Zr107–O140 formed, and Zr107–F125 and Zr108–F126 parted"}, {"state": "the leaving gas", "is": "a molecule of HF", "lengths_Å": {"H133–F128": 0.92}, "stiff_vibrations_per_cm": [4093], "bonded_neighbours_Å": {"F128": "H133 0.92", "H133": "F128 0.92"}, "bader_charges_e": {"F128": -0.72, "H133": 0.72}, "homo_lumo_gap_eV": {"r²SCAN+rVV10": 9.74, "HSE06-D3(BJ)": 10.74}}]}, "structures": {"about": "Positions in Å of the reacting groups and the atoms that hold them, with the vacuum along +z. The minima and saddles are r²SCAN+rVV10's. The slab is periodic in its plane, so two bonded atoms may be printed a cell apart.", "the path's start": "Zr103 10.18 -0.30 14.94; Zr107 7.69 1.98 14.62; Zr112 10.54 3.46 15.17; F125 5.14 3.20 16.50; F128 7.15 1.14 16.37; H133 8.01 0.13 16.79; O134 11.23 0.64 16.65; C135 11.38 0.39 17.87; C136 12.52 1.02 18.57; C137 10.47 -0.46 18.59; C138 9.23 -0.75 18.12; C139 8.15 -1.45 18.85; O140 8.89 -0.39 16.86; H141 13.45 0.61 18.16; H142 12.50 0.87 19.65; H143 12.52 2.09 18.34; H144 10.72 -0.75 19.60; H145 7.23 -0.87 18.80; H146 8.42 -1.63 19.89; H147 7.96 -2.40 18.35", "the saddle": "Zr103 10.13 -0.24 14.95; Zr107 7.72 1.99 14.49; Zr112 10.63 3.30 15.25; F125 5.07 3.19 16.57; F128 6.98 1.27 16.56; H133 7.66 1.27 17.20; O134 10.82 1.24 16.49; C135 11.11 0.98 17.74; C136 12.25 1.68 18.37; C137 10.37 0.04 18.45; C138 9.25 -0.61 17.93; C139 8.37 -1.47 18.76; O140 8.90 -0.49 16.69; H141 13.17 1.30 17.90; H142 12.29 1.47 19.44; H143 12.22 2.75 18.18; H144 10.63 -0.13 19.49; H145 7.32 -1.23 18.55; H146 8.58 -1.39 19.82; H147 8.52 -2.50 18.42", "the path's end": "Zr103 10.12 -0.23 14.95; Zr107 7.73 1.96 14.56; Zr112 10.65 3.29 15.26; F125 5.13 3.01 16.64; F128 6.86 1.56 16.46; H133 5.97 2.25 16.68; O134 10.81 1.24 16.46; C135 10.96 1.03 17.75; C136 12.13 1.64 18.42; C137 10.05 0.24 18.44; C138 8.93 -0.34 17.84; C139 7.84 -0.97 18.64; O140 8.77 -0.39 16.57; H141 13.04 1.20 17.98; H142 12.12 1.44 19.49; H143 12.17 2.71 18.23; H144 10.18 0.15 19.51; H145 6.89 -0.53 18.33; H146 7.99 -0.85 19.71; H147 7.79 -2.03 18.38"}, "notes_on_the_results": {"doubts": ["By the path's end, F125–H133 formed too. The equation doesn't show that, and the energies include it.", "In the adsorbed complex, from which the barrier counts, the gas is bonded to Zr105 and not to the reacting site. It binds there by 1.31 eV in r²SCAN+rVV10, so much of that value may be its release, and not the reaction's own barrier.", "This path leaves the surface 0.28 eV above its lowest form, so its reaction energy, and any rise to its products, overstate what the exchange has to cost."]}, "run_times": ["search for a molecule's low forms with the learned potential OrbMol-v2, 2 runs (2 to 15 atoms): 16 to 105 s each on 8 vCPUs (AMD EPYC).", "search for the step's paths with the learned potential PET-MAD and D3(BJ), 2 runs (147 atoms): 7,389 to 11,140 s each on 16 vCPUs (AMD EPYC).", "r²SCAN+rVV10 relaxation, with the learned potential PET-MAD choosing the steps, 16 runs (132 to 147 atoms): 41 to 244 s each on 16 vCPUs (AMD EPYC, Intel Xeon).", "r²SCAN+rVV10 single point, with a search for lower electronic states, 19 runs (132 to 147 atoms): 85 to 292 s each on 16 vCPUs (AMD EPYC, Intel Xeon).", "r²SCAN+rVV10 relaxation of a molecule in the DFT code, with the learned potential PET-MAD choosing the steps, 4 runs (2 to 15 atoms): 15 to 29 s each on 8 vCPUs (AMD EPYC).", "r²SCAN+rVV10 single point of a molecule in the DFT code, with a search for lower electronic states, 6 runs (2 to 15 atoms): 14 to 48 s each on 8 vCPUs (AMD EPYC).", "r²SCAN+rVV10 search for saddles and their ends in the DFT code, with the learned potential PET-MAD choosing the steps, 2 runs (147 atoms): 1,019 to 12,164 s each on 16 vCPUs (AMD EPYC).", "search for the lowest product with the learned potential PET-MAD and D3(BJ) (147 atoms): 521 s on 16 vCPUs (Intel Xeon).", "rev-vdW-DF2 single point of a molecule in the DFT code, with a search for lower electronic states, 4 runs (2 to 15 atoms): 14 to 31 s each on 8 vCPUs (AMD EPYC).", "RPBE single point of a molecule in the DFT code, with a search for lower electronic states, 4 runs (2 to 15 atoms): 8 to 18 s each on 8 vCPUs (AMD EPYC).", "HSE06-D3(BJ) single point of a molecule in the DFT code, with a search for lower electronic states, 3 runs (2 to 15 atoms): 13 to 35 s each on 8 vCPUs (AMD EPYC).", "ωB97M-V single point of a molecule in the DFT code, with a search for lower electronic states, 3 runs (2 to 15 atoms): 36 to 111 s each on 8 vCPUs (AMD EPYC).", "rev-vdW-DF2 single point, with a search for lower electronic states, 5 runs (132 to 147 atoms): 43 to 91 s each on 16 vCPUs (AMD EPYC).", "RPBE single point, with a search for lower electronic states, 5 runs (132 to 147 atoms): 34 to 72 s each on 16 vCPUs (AMD EPYC, Intel Xeon).", "HSE06-D3(BJ) single point, with a search for lower electronic states, 3 runs (132 to 145 atoms): 19 to 28 s each on one H200.", "ωB97M-V single point, with a search for lower electronic states, 3 runs (132 to 145 atoms): 42 to 57 s each on one H200.", "HSE06-D3(BJ) single point, with a search for lower electronic states (145 atoms): 22 s on one H100.", "ωB97M-V single point, with a search for lower electronic states (145 atoms): 52 s on one H100.", "r²SCAN+rVV10 force constants by finite differences in the DFT code, 8 runs (132 to 147 atoms): 139 to 2,125 s each on 16 vCPUs (AMD EPYC, Intel Xeon).", "r²SCAN+rVV10 force constants by finite differences in the DFT code, 2 runs (2 to 15 atoms): 41 to 389 s each on 8 vCPUs (AMD EPYC).", "HSE06-D3(BJ) single point, with a search for lower electronic states (147 atoms): 1,112 s on 16 vCPUs (Intel Xeon).", "ωB97M-V single point, with a search for lower electronic states (147 atoms): 2,249 s on 16 vCPUs (Intel Xeon).", "rev-vdW-DF2 single points on 4 structures in the DFT code, with a search for lower electronic states (147 atoms): 326 s on 16 vCPUs (AMD EPYC).", "RPBE single points on 4 structures in the DFT code, with a search for lower electronic states (147 atoms): 222 s on 16 vCPUs (AMD EPYC).", "HSE06-D3(BJ) single points on 4 structures in the DFT code, with a search for lower electronic states (147 atoms): 81 s on one H100.", "ωB97M-V single points on 4 structures in the DFT code, with a search for lower electronic states (147 atoms): 190 s on one H200.", "search for bound states with the learned potential PET-MAD and D3(BJ) (147 atoms): 381 s on 16 vCPUs (AMD EPYC).", "search for low forms with the learned potential PET-MAD and D3(BJ) (145 atoms): 1,913 s on 16 vCPUs (AMD EPYC).", "r²SCAN+rVV10 relaxation of a molecule in the DFT code, with the learned potential OrbMol-v2 choosing the steps, 2 runs (2 to 15 atoms): 12 to 28 s each on 16 vCPUs (AMD EPYC).", "HSE06-D3(BJ) single point of a molecule in the DFT code, with a search for lower electronic states (15 atoms): 13 s on one H200.", "ωB97M-V single point of a molecule in the DFT code, with a search for lower electronic states (15 atoms): 21 s on one H200."]}